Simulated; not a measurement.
{"formula": "V3W3Si2", "space_group": "R32", "property": "orbital make-up of the electronic states", "method": {"name": "r²SCAN, with Löwdin's projections of the states", "program": "our DFT code", "known_error": "In our tests on 61 crystals, our DFT code and VASP agreed within 0.05 eV on a centre and 1 point on a share nine times in ten, but another choice of orbitals often changes a share by 10 to 60% of itself, and typically moves a centre by 0.1 eV, or by 0.3 for an early metal's d and 0.7 for a metal's p."}, "notes": ["Our DFT code projects the states on free atoms' orbitals, made orthogonal by Löwdin's method, and our own script averages over energy, so counts and shares are approximate.", "A shell's centre is the mean energy of the middle 80% of its filled states, over all its element's atoms, and its marks are the means around their 10% and 90% points. Its count includes its share of the bonds, so a formally empty shell has one too.", "Energies are from the Fermi level, and states are counted down to −17 eV. A shell may have gaps between its marks, so its centre is a mean and needn't be a level. Weight in a distant band can pull a mark far out, and the centre too.", "Densities of states are of both spins, and are converged to about 5%, except beside narrow peaks and in dips. Those at the Fermi level are averaged over about 0.1 eV, so beside a steep edge they take in its tail.", "The rest of the states lies in shells that aren't named, such as most elements' outer s, or in no orbital, as between the atoms. Most metals' empty p shells aren't projected on, so their neighbours' counts and shares take in part of that weight.", "These states are calculated without spin–orbit coupling, which would split W 5d."], "structure": {"cell": {"a": 6.776, "c": 8.291}, "sites": [["V", "9d", 0.252, 0, 0], ["W", "9e", 0.751, 0, 0.5], ["Si", "6c", 0, 0, 0.2426]], "relaxed_in": "r²SCAN", "starting_structure": "a calculated one, made by putting other elements into a structure from the Materials Project or the Crystallography Open Database and relaxing it with the learned potential PET-OMat"}, "values": {"filled_shells": {"V 3d": {"electrons_per_atom": 4.0, "centre_eV": -2.04, "lower_mark_eV": -4.7, "upper_mark_eV": -0.6}, "W 5d": {"electrons_per_atom": 5.1, "centre_eV": -2.86, "lower_mark_eV": -5.6, "upper_mark_eV": -0.9}, "Si 3p": {"electrons_per_atom": 3.0, "centre_eV": -4.26, "lower_mark_eV": -6.3, "upper_mark_eV": -1.6}}, "states_at_the_fermi_level_per_eV_per_atom": 0.37, "mean_states_per_eV_per_atom_in_ranges_from_the_fermi_level": {"−1.5 to 0 eV": 0.85, "−0.3 to 0 eV": 0.29, "0 to 0.3 eV": 0.42, "0 to 1.5 eV": 0.54}, "shares_at_the_fermi_level_percent": {"V 3d": 59, "W 5d": 31, "Si 3p": 4, "the rest": 6}, "states_at_the_fermi_level_per_eV_per_atom_of_its_element": {"V 3d": 0.58, "W 5d": 0.31, "Si 3p": 0.062}}, "ground_state": {"method": "r²SCAN", "program": "our DFT code", "energy_above_hull_meV_per_atom": 0, "magnetic_order": "none"}, "notes_on_the_results": {"notes": ["Within 1.5 eV of the Fermi level the density of states, per eV and atom and averaged over about 0.1 eV, is highest (1.30) at −0.80 eV. It stays above half of that from −1.68 to −0.48 eV, which reaches beyond those 1.5 eV. Within 1.5 eV of the Fermi level it is lowest (0.26) at −0.25 eV."]}, "run_times": {"this_property": ["Our DFT code, r²SCAN single point with density of states (8 atoms, 8×8×8 k-mesh, 14×14×14 k-mesh for the density of states): 25 s on 16 vCPUs (AMD EPYC)."]}}